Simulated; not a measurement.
{"formula": "Be2TeSe", "space_group": "I-42d", "property": "point defect", "of": {"defect": "interstitial Te"}, "method": {"name": "HSE06 supercell at one k-point, with the atoms held where r²SCAN left them after a search in PBEsol, and corrected for its size", "program": "VASP 6.6.1, with our DFT code for the band gap and the permittivities, and pydefect 0.10.1 for the correction"}, "notes": ["Each charge's spin was chosen at a k-point that splits degenerate levels, and in PBEsol unless another came close there, so a higher one may be the true one.", "The remaining notes are on the crystal's structure and ground state.", "The gap in r²SCAN is typically 20 to 30% too narrow, by our tests.", "With spin–orbit coupling a gap in r²SCAN is usually too narrow, so it needn't be nearer the real one than the gap without."], "caution": "Some of these results are doubtful; see the notes after them.", "structure": {"cell": {"a": 5.412, "c": 10.811}, "sites": [["Be", "8d", 0.2779, 0.25, 0.125], ["Te", "4a", 0, 0, 0], ["Se", "4b", 0, 0, 0.5]], "relaxed_in": "r²SCAN", "starting_structure": "a calculated one from the Alexandria database"}, "values": {"host_band_gap_eV": 2.95, "stable_charges": [2, 0, -2], "transition_levels": [{"charges": "+2/0", "above_valence_band_eV": 0.22, "below_conduction_band_eV": 2.73}, {"charges": "0/-2", "above_valence_band_eV": 2.68, "below_conduction_band_eV": 0.28}]}, "ground_state": {"method": "r²SCAN", "program": "our DFT code", "energy_above_hull_meV_per_atom": 28, "magnetic_order": "none"}, "notes_on_the_results": {"notes": ["Charges from +2 to −2 were calculated, in a supercell of 48 atoms whose images lie 10.1 Å apart. There, at one mean-value k-point, away from Γ, VASP relaxed 46 defect structures with PBEsol, and then, with r²SCAN, the best at each charge that the defect held. A relaxation stops, often at its first step in the second functional, once it is predicted to gain under 4 meV more in the first or 8 meV in the second, and that gain is counted. One that runs out of steps may have up to 50 meV left. The size correction (after Kumagai and Oba) uses a static permittivity of 8.0.", "VASP then ran HSE06 on eight of the defect's structures and on the perfect cell, with the atoms held. Those are the states that were stable in r²SCAN or might become so, and the hybrid hasn't tested any other charge. The valence-band top is the perfect cell's highest level, moved by r²SCAN's step from its k-point to the true top, and the gap of 3.0 eV is HSE06's by our DFT code. These values leave out spin–orbit coupling, which narrows the ground state's gap by 0.19 eV.", "As the Fermi level rises through the gap, the defect's charge goes from +2 to 0, then −2. (+2/0) lies 0.22 eV above the valence-band top and 2.73 eV below the conduction-band bottom. It takes more than one electron at once (negative U), and there the charge +1 lies 0.18 eV higher. (0/−2) lies 2.68 eV above the valence-band top and 0.28 eV below the conduction-band bottom. It takes more than one electron at once (negative U), and there the charge −1 lies 0.42 eV higher.", "Counting from the valence-band top, the study from r²SCAN's energies, in the same gap, has (+2/0) at 0.27 eV; (0/−2) at 2.70 eV.", "At a charge of −2, it has 4 Be at 2.41 to 2.45 Å, and one Se atom has moved 4.2 Å away from it. At a charge of 0, it has 4 Be at 2.35 to 2.43 Å, and one Se atom has moved 2.9 Å away from it. At a charge of +2, it has 3 Be at 2.36 to 2.50 Å and 1 Se at 2.57 Å, and one Se atom has moved 2.1 Å away from it.", "Where this defect's charge is −1 or −2, an atom has left its site, or a carrier lies some way off, so the defect has no clear centre. The size correction's point charge is then put at whichever of several places, among the defect's parts, makes the correction largest. One point charge describes so extended a defect only roughly, so those energies and their levels are less sure.", "That near the valence-band top, and at so high a charge, (+2/0) may not lie in the gap at all, given the error of the correction for the cell's size. That near the conduction-band bottom, and at so high a charge, (0/−2) may not lie in the gap at all, given the error of the correction for the cell's size. At charges of +2, 0 and −2, 13 of the structures began with this Te exchanged with a nearby Se. Low-lying results were relaxed at neighbouring charges too. The promising ones were relaxed with r²SCAN too, and were to count only where they lay over 0.05 eV below the best other structure. In VASP's runs with r²SCAN, those led to a lower structure than the rest of the search did, by 0.50 eV at 0, 0.45 eV at −1 and 1.11 eV at −2. At +1 and −1 the hybrid was run both on the best of those structures and on the best other one, and took the lower by its own energies. At 0, −1 and −2 this Te has taken the place of one Se, and lies 0.11 to 0.24 Å from that site. So the defect is there really Te on Se's site, with an interstitial Se 3.11 to 4.15 Å away. At 0 that Se has 2 Be at 2.11 to 2.18 Å and 1 Se at 2.26 Å. No barrier between the forms was calculated, so a higher one may persist, with other levels. At +1 a structure with this Te on Se's site and one with it sharing Se's site are about equally low, so which of them the defect takes is uncertain. The distortions that might trap a carrier at −2 were sought only on the Te and the atoms nearest it, which needn't include the displaced Se. Once this Te has the site of one Se, and that atom lies about 4.2 Å away or more, the two are taken as separate defects, and aren't counted here. Those may together cost less.", "Only its likeliest places were calculated, so a lower one may have been missed. At a charge of +2 it has pushed one Se so far that it may have taken that atom's site, and left that atom as the interstitial. The two may then cost less apart. Only the nearest neighbours are listed, so longer bonds may be left out.", "HSE06 often makes so wide a gap too narrow, by a few tenths of an eV or, in the widest, by over 2 eV, so levels may lie further from one edge or both than is given, and one just inside the true gap may be missed."], "on_the_method": {"known_error": "This sort of defect wasn't checked systematically, but donors' levels deeper than 0.1 eV were 0.3 eV from measured ones on average, and anion vacancies' 0.5 eV."}}, "run_times": {"this_property": ["Our DFT code, r²SCAN single point (8 atoms, 75 k-points): 6 s on 4 vCPUs (Intel Xeon Platinum 8375C).", "Our DFT code, HSE06 single point with band energies (8 atoms, 75 k-points, bands at 1 k-point): 41 s on 16 vCPUs (AMD EPYC).", "Our DFT code, r²SCAN single point with band energies (8 atoms, 147 k-points, bands at 4 k-points): 9 s on 4 vCPUs (AMD EPYC).", "Our DFT code, r²SCAN DFPT Γ-point phonons, permittivity and Born charges with their ground state (8 atoms, 5×5×5 k-mesh, further k-points of its own for the field's response): 16 s on 16 vCPUs (AMD EPYC).", "pydefect, finite-size charge corrections, 63 runs: 2 to 5 s each on 4 vCPUs, summing to 2.9 min.", "Its runs, timed or not, include those on the perfect crystal, and the semilocal search for the defect's structures."]}}